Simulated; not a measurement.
{"fragment": "H", "formula": "H", "covered_by": "Al*, 4 in the cell, or 3.9 a nm²", "face": "IrAl(110)", "about": "Part of a network of reactions for the thermal atomic layer deposition of IrAl on itself. The slab was cut from the crystal at rev-vdW-DF2's lattice (a = 3.006 Å), and is 6.5 Å thick, with its lowest 50% of atoms held and Al and Ir outermost. In rev-vdW-DF2 it had the lowest surface energy, by only 1 to 3%, of 8 endings of 5 low-index faces that aren't polar, each in its smallest cell, at chemical potentials midway between those of the film's equilibria with its two neighbouring solids. In rev-vdW-DF2's tests of this slab with Cl, CO and an adatom, a finer k-mesh than the energies' moved an energy of adsorption by up to 0.04 eV (2.2%), a wider cell (where the site was the same) by 0.02 eV (1.0%), and more held layers by 0.08 eV (4.1%), where the percentages are of those energies' mean size.", "method": "Plane-wave PAW DFT in our DFT code. rev-vdW-DF2 made the structures and vibrations, from starts that learned potentials proposed, and r²SCAN+rVV10, optB88-vdW and RPBE are single points on those structures. optB88-vdW is close kin to rev-vdW-DF2, so their agreement shows little. RPBE has no dispersion, so it binds large fragments too weakly, to the slab and to each other. A star marks what is adsorbed. Energies are electronic, with no zero-point energy unless they say so. PET-MAD ran with D3 dispersion. The slab is Al32Ir32, with its lowest 32 atoms held, in a cell of 1.02 nm² by 22.5 Å, with a dipole correction. Its k-mesh is 2×2 shifted for structures and 3×3 for energies, which are extrapolated from a Gaussian smearing of 0.2 eV. Each energy had a search for lower electronic states. rev-vdW-DF2's also tested for a magnet, and the other methods have spin only where it found one. In a bond or a structure the slab's atoms are marked (s) and the layer's (l), and z is from the slab's highest atom under the layer alone. Atoms count as bonded within 1.22 times the sum of their covalent radii plus 0.1 Å, and hollows of different stacking aren't told apart. Wavenumbers are with the slab held still, so by the reduced mass the stretch of a bond to one of its atoms is too low, by up to about half where that atom is much the lighter. The layer is held still too, so the stretch of a heavy atom's bond to one of its light atoms can be several times too low. The layer serves as the surface. Its atoms stay near their places in the lowest arrangement found in which all touch the slab, and none of the slab's moves by over about 1.8 Å. Each energy is taken against that layer alone. Whatever the equation names is added to the whole layer. Whether such a layer would form, or last at a process's temperature, isn't tested here.", "the_layer_alone_in_rev-vdW-DF2": {"copies_by_their_bonds": {"Al to 2 Al and 2 Ir": 4}}, "known_errors": ["Against 9 binding energies of H, O and small molecules on Ru, Rh and Ir, derived from measurements, the mean absolute error was 0.33 eV (29% of the mean size) in rev-vdW-DF2, 0.49 (43%) in r²SCAN+rVV10, 0.33 (29%) in optB88-vdW and 0.29 (25%) in RPBE. In rev-vdW-DF2, all of them were too strong. RPBE's error is mostly that of NH₃ and two alkanes, which it binds too weakly or not at all. In rev-vdW-DF2, 7 differences between them of over 0.2 eV (0.61 on average) were 25% off, and 100% had the right sign. So rev-vdW-DF2 missed our pass mark (0.2 eV and 25%, with differences under 50% off and 85% right in sign). Trends between faces are barely tested. No measured case had a halogen, a precursor or a large ligand, or was on Mo or a compound.", "That check is of clean faces. Among spectators only two values were checked, water's binding among O on Ru and CO's barrier to burning among O on Rh (with 0.44 of a layer, against the measured 0.5), and the mean absolute error was 0.18 eV (20% of the mean size) in rev-vdW-DF2, 0.33 (37%) in r²SCAN+rVV10, 0.18 (21%) in optB88-vdW and 0.27 (30%) in RPBE. These are too few for a pass.", "A lower arrangement may exist. A fragment that is no step's reactant has seldom had such a start.", "Of 161 random states and tops on covered faces, a search twice as long from another seed found one lower by over 0.1 eV for 29 (18%), by 1.12 eV at most, and only a higher one for 25. It found one for 1 of the 2 that had none.", "In 14 random cases with no spin in the narrower cells, VASP's r²SCAN+rVV10 gave the saddles' heights over their two ends within 0.008 eV of this program's on average (1.0% of their mean size), and 0.04 eV at worst."], "search": "The learned potential PET-MAD relaxed 32 starts. Another learned potential relaxed the lowest again, with more starts. DFT relaxed 3 of the proposed structures.", "reaction": "0.5 H2(g) → H*", "its_energy_eV": {"covered": {"rev-vdW-DF2": -0.62, "r²SCAN+rVV10": -0.77, "optB88-vdW": -0.64, "RPBE": -0.62, "range": "0.15 eV, 23% of their mean size (0.15 eV without RPBE)", "signs": "agree"}, "clean": {"rev-vdW-DF2": -0.62, "r²SCAN+rVV10": -0.73, "optB88-vdW": -0.57, "RPBE": -0.52}}, "rise_from_the_clean_face_eV": {"rev-vdW-DF2": 0.0, "r²SCAN+rVV10": -0.03, "optB88-vdW": -0.06, "RPBE": -0.11, "range": "0.11 eV, of values near zero (0.06 eV without RPBE)", "signs": "too near zero to tell"}, "in_rev-vdW-DF2": {"bonded": "H to 1 Al", "bonded_on_the_clean_face": "H to 1 Ir", "bonds_to_the_slab_Å": {"H1–Al(l)": [1.6]}, "bader_charge_e": -0.71, "work_function_eV": {"the_layer_alone": 4.16, "with_it": 4.32}, "wavenumbers_cm-1": "351 455 1794", "structure_Å": "H1 0.00 0.00 3.33; Al(l) 0.00 0.00 1.73"}, "run_times": ["a search for a fragment's layers with the learned potential PET-MAD (84 atoms): 885 s on 16 vCPUs (AMD EPYC).", "anneals by molecular dynamics, and relaxations with a learned potential, and not DFT (68 atoms): 103 s on one shared H100.", "relaxations with a learned potential, and not DFT, 2 runs (68 to 69 atoms): 1 to 4 s each on one shared H100.", "rev-vdW-DF2 relaxation of a slab in our DFT code, 7 runs (68 to 69 atoms): 35 to 80 s each on 16 vCPUs (AMD EPYC).", "rev-vdW-DF2 single point on a slab in our DFT code, with a search for lower electronic states, 3 runs (68 to 69 atoms): 20 to 231 s each on 16 vCPUs (AMD EPYC).", "a search for a fragment's poses with the learned potential PET-MAD (69 atoms): 28 s on 16 vCPUs (AMD EPYC).", "r²SCAN+rVV10 single point on a slab in our DFT code, with a search for lower electronic states, 2 runs (68 to 69 atoms): 96 to 122 s each on 16 vCPUs (AMD EPYC).", "optB88-vdW single point on a slab in our DFT code, with a search for lower electronic states, 2 runs (68 to 69 atoms): 37 to 54 s each on 16 vCPUs (AMD EPYC).", "RPBE single point on a slab in our DFT code, with a search for lower electronic states, 2 runs (68 to 69 atoms): 32 to 38 s each on 16 vCPUs (AMD EPYC).", "rev-vdW-DF2 force constants of an adsorbate by finite differences in our DFT code (69 atoms): 65 s on 16 vCPUs (AMD EPYC)."]}